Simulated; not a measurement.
{"property": "XPS core-level shifts at a defect", "host": "zinc-blende GaAs", "formula": "GaAs", "space_group": "F-43m", "defect": "Ga on a site of As next to O on a site of As", "symbol": "Ga_As–O_As(-1)", "charge": -1, "series": ["Core-level shifts of O in zinc-blende GaAs", "Core-level shifts of the host's atoms around a guest on a site of As next to Ga on a site of As in zinc-blende GaAs"], "method": "Every value is calculated by DFT, and not measured, in the plane-wave PAW program VASP 6.6.1. The cell has 216 sites, on a lattice from r²SCAN in our DFT code, with one mean-value k-point, a cutoff of 410 eV, a finer grid for the density than usual and the PAW files As_GW, Ga_GW and O. The Ga that gets a hole has Ga_d_GW instead, whose d shell is in the valence, both with the hole and without, but not in the relaxation or the table of atoms. The start is the lowest state of this charge in an earlier search of many sites, shapes and spins, in r²SCAN and HSE06. Its relaxation is in the meta-GGA r²SCAN, as a closed shell. That state's bonds, charges and core levels are used to choose at most three atoms, within 5.5 Å of the defect. On that structure, r²SCAN, the screened hybrid HSE06 and the GGA PBEsol give each one's binding energy as the difference of two total energies (ΔSCF), without and with a whole core hole. Its electron leaves the cell, the valence electrons relax, and the atoms and the other core electrons are held. The hole has no spin, and there is no spin–orbit coupling. Such an energy holds a constant of the PAW file, so only its shift is given, from a reference in the same supercell. Our own code aligns each cell with the perfect one by its far atoms' core levels, and takes out the potential of a charged defect's images, as Kumagai and Oba's point charges (Phys. Rev. B 89, 195205) in the crystal's calculated static permittivity. Bader charges are from critic2, with the smooth valence density summed in the whole density's basins, so they can differ from all-electron ones. The warm-ups start from neutral atoms' density, which in a charged cell draws a harmless warning from VASP's mixer (BRMIX).", "definitions": "A positive shift is to a higher binding energy. It's that between two peaks of one sample, with one Fermi level, in the limit of few defects. A defect that moves the Fermi level also moves all the peaks together, which isn't counted. A charged defect's own potential is counted, with no screening by free carriers or by a nearby defect of the other sign. The initial-state part is from the Kohn–Sham core level in the ground state, and the screening part is the rest, which is negative where the electrons screen the hole better than at the reference. The final state is the one that an SCF with a closed shell reached, and there are no satellites, widths or intensities. Few atoms lie beside a dilute defect, so a shift doesn't show that its peak could be seen. A small v is a vacancy.", "lab_check": "This method missed its lab check, whose mark was a mean miss of 25%. On 36 shifts of a host's atom with one or two known bonds changed, r²SCAN's mean miss was 0.63 eV, or 56% of the measured shifts' mean size (59% in HSE06 and 52% in PBEsol). Of the 34 that were measured at 0.3 eV or more, it gave 33 the right sign and 1 almost no shift, but it gave the smaller shift of Si–H in silicon the wrong sign. All are lines of O, C, Si, Ge or As, so no metal's line was checked, and none was measured at a lone defect in a bulk crystal. They are of the same bond at a surface, at an interface or in a film, where its strain, screening and charge differ. Our shift was too large in 13 of the 14 where our defect was charged (mostly O–H), and too small in 15 of the 22 where it was neutral. On 6 shifts between two forms of a guest, mostly in heavily doped or implanted samples, r²SCAN's mean miss was 2.55 eV (89%), with every sign right. Most of that miss is from two shifts in SiO₂ between forms of opposite charge, which it made about 2.5 times too large.", "known_error": "In our tests in r²SCAN, a cell about twice as large moved 35 shifts at 16 charged defects by a mean 0.02 eV (1.5% of their mean size) and at most 0.08, and 12 shifts at 6 neutral ones by a mean 0.04 eV (6%) and at most 0.15, at a deep defect in silicon. A cutoff of 600 eV with harder PAW files for the light elements moved 20 shifts by a mean 0.01 eV (0.7%). Like atoms' core levels in the perfect cells differ by up to 0.04 eV, and mostly by under 0.01, so a shift of under 0.1 eV means little. Searching 61 defects again, with three times the random moves, found a lower state at 7 of their 183 stable charges (4%).", "notes": ["With one k-point, atoms that should be alike beside a deep defect in silicon can differ in their places and shifts, and the most shifted of them is the one given. This host's narrow gap probably gives it the same error.", "This PAW file for As freezes the shallow 3d shell that holds the hole, which can put its shifts off, above all beside O or F. "], "lines": [{"line": "O 1s", "atom": "O2", "which": "the defect's own O", "neighbours_in_r²SCAN": "3 Ga at 2.01 to 2.03 Å", "Bader_charge_in_r²SCAN_e": -1.17, "against": "the line of O_As(+1) in the same crystal", "note": "With the hole the far atoms feel only part of the charge that they do of a hole in the perfect crystal (71% in PBEsol). So some charge may have fallen towards that hole, or another final state may lie close by, and this shift is less sure. With the hole in the reference the far atoms feel only part of the charge that they do of a hole in the perfect crystal (73% in PBEsol). So some charge may have fallen towards that hole, or another final state may lie close by, and this shift is less sure.", "shift_eV": {"r²SCAN": -0.41, "HSE06": -0.41, "PBEsol": -0.4}, "agreement_between_methods": "The three methods agree on the sign. They span 0.01 eV, or 2% of their mean size.", "parts_in_r²SCAN_eV": {"initial_state": -0.4, "screening": -0.01}, "alignment_and_images_included_in_r²SCAN_eV": -0.33, "reference_sites_in_r²SCAN": [{"neighbours": "3 Ga at 2.02 Å", "Bader_charge_e": -1.17}]}, {"line": "Ga 2p", "atom": "Ga1", "which": "part of the defect itself, on no site of Ga's own or sharing one", "neighbours_in_r²SCAN": "4 Ga at 2.34 to 2.41 Å", "Bader_charge_in_r²SCAN_e": -0.06, "against": "the line of Ga in the perfect crystal", "shift_eV": {"r²SCAN": -1.84, "HSE06": -1.89, "PBEsol": -1.61}, "agreement_between_methods": "The three methods agree on the sign. They span 0.28 eV, or 16% of their mean size.", "parts_in_r²SCAN_eV": {"initial_state": -1.45, "screening": -0.39}, "alignment_and_images_included_in_r²SCAN_eV": -0.2, "reference_sites_in_r²SCAN": [{"neighbours": "4 As at 2.45 Å", "Bader_charge_e": 0.67}]}, {"line": "As 3d", "atom": "As17", "which": "of the As at and around the defect, the one with the largest initial-state shift, which is on or near a site of its own, 3.9 Å from the nearest part of the defect", "neighbours_in_r²SCAN": "4 Ga at 2.43 to 2.48 Å", "Bader_charge_in_r²SCAN_e": -0.67, "against": "the line of As in the perfect crystal", "shift_eV": {"r²SCAN": -0.38, "HSE06": -0.38, "PBEsol": -0.34}, "agreement_between_methods": "The three methods agree on the sign. They span 0.04 eV, or 11% of their mean size.", "parts_in_r²SCAN_eV": {"initial_state": -0.36, "screening": -0.02}, "alignment_and_images_included_in_r²SCAN_eV": -0.19, "reference_sites_in_r²SCAN": [{"neighbours": "4 Ga at 2.45 Å", "Bader_charge_e": -0.67}]}], "structure_in_r²SCAN": {"shape": "One Ga lies on a 4-fold site of As, with 4 Ga at 2.34 to 2.41 Å. One O lies 0.53 Å from a 4-fold site of As, with 3 Ga at 2.01 to 2.03 Å. Those two atoms are 4.46 Å apart.", "largest_force_eV_per_Å": 0.03, "triplet_above_the_closed_shell_at_this_structure_and_k_point_eV": 1.1, "references": {"O_As(+1)": "One O lies 0.49 Å from a 4-fold site of As, with 3 Ga at 2.02 Å."}, "primitive_cell_Å": ["2.8340 -2.8341 0.0000", "-2.8340 0.0000 -2.8340", "2.8340 2.8341 0.0000"], "supercell_matrix": [[3, 6, 3], [3, 0, 3], [3, 0, -3]], "nearest_image_Å": 17}, "run_times": ["r²SCAN relaxation in VASP, with core levels and a triplet's single point, 2 runs (216 atoms): 1,818 to 3,541 s each on 16 vCPUs (AMD EPYC).", "r²SCAN relaxation of the perfect cell in VASP, with core levels (216 atoms): 655 s on 16 vCPUs (AMD EPYC).", "r²SCAN single point in VASP, and its Bader charges in critic2, 3 runs (216 atoms): 820 to 1,159 s each on 16 vCPUs (AMD EPYC).", "r²SCAN single points without a core hole and with each, in VASP, from a semilocal warm-up, 5 runs (216 atoms): 730 to 1,915 s each on 16 vCPUs (AMD EPYC, Intel Xeon).", "HSE06 single point without a core hole, in VASP, from a semilocal warm-up, 5 runs (216 atoms): 1,531 to 3,657 s each on 16 vCPUs (AMD EPYC, Intel Xeon).", "HSE06 single point with a core hole, in VASP, from a semilocal warm-up, 6 runs (216 atoms): 1,613 to 2,772 s each on 16 vCPUs (AMD EPYC, Intel Xeon).", "PBEsol single points without a core hole and with each, in VASP, from a semilocal warm-up, 5 runs (216 atoms): 564 to 970 s each on 16 vCPUs (AMD EPYC, Intel Xeon).", "PBEsol single point without a core hole, in VASP, from a semilocal warm-up (216 atoms): 140 s on 16 vCPUs (Intel Xeon)."]}